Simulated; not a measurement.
{"capacitor": "A film of polar (Pca2₁) ZrO₂ (001), 8 cation planes thick, at the polar bulk's lattice, between O-ended RuO₂(100) electrodes", "model": "It's a periodic stack at 0 K, which starts as one domain with abrupt, coherent interfaces, though the search may move their outermost anions. One slab of the electrode joins the film's top to the next image's bottom, which shorts the capacitor. The cell's area is 80.0 Å², each plane has 6 of the film's cations, and the electrodes are strained onto it. Unless a change is named, the film starts stoichiometric, with each face ending in half of a plane of O, one for each outermost cation. Polarisation is counted from the cubic fluorite's, with every O kept between its two planes of cations.", "method": "Plane-wave PAW DFT in VASP 6.6.1 at 520 eV, with 2 irreducible k-points, Gaussian smearing of 0.15 eV and no spin. For each face the learned potential PET-MAD proposed structures, from a basin-hopping search of the registry and the outermost atoms' places, at one orientation of the electrode. Where it found several low ones, they were ranked by three DFT steps each, in a film of 6 cation planes whose middle was held as in the bulk. The whole stack's atoms and its third cell vector were then relaxed in r²SCAN+rVV10, with PET-MAD proposing the steps. Every other method is a single point on that structure. A barrier is the distance from the Fermi level to the film's band edge, extrapolated to its outermost cations along the straight line of the electrostatic potential at its middle's atoms, whose slope is the field. In a polar (001) fluorite that line is fitted with a tail from each face, which falls to 31% a plane, so its field is the one that the middle would have without the faces' distortions. r²SCAN+rVV10's edges are those of a crystal that repeats the film's middle, on a Γ-centred mesh and without spin–orbit coupling. Each other method's edges are those, moved by its difference from r²SCAN+rVV10 in the bulk. r²SCAN+rVV10, PBEsol, LDA and RPBE, whose gaps are too small, are each self-consistent in the whole stack, as is TASK, whose gap is wider. The values with HSE06's edges keep r²SCAN+rVV10's potential and Fermi level in the stack. The polarisation is the Berry phase of the crystal that repeats the middle, and the displacement field adds the electrons' response to the film's field, by PBEsol's optical permittivity. A layer's offset is null where it lacks a fifth or more of the bulk's anions. A contact is a pair within 1.2 times the sum of its covalent radii, and isn't a bond where anions lie between two metals.", "known_errors": "These ideal interfaces miss our marks against measured ones, which are rough, oxidised and full of defects. Our 52 barriers with HSE06's edges are a mean of 0.6 eV (28%) off, counting three that we couldn't calculate as wholly wrong, and their changes between electrodes 0.47 eV (94%), with 71% of signs right. In GaN the Fermi level always came out too near the valence band, by up to 1.2 eV. In our own tests, HSE06 in the whole stack differed from its edges alone by a mean of 0.15 eV, and by up to 0.7 (25%). An electrode twice as thick moved two stacks' barriers by up to 0.07 eV (3%), and Quantum ESPRESSO matched VASP's PBEsol barriers to a mean of 0.01 eV (under 1%). The barriers' changes on switching also miss our mark. Eight are a mean of 0.7 eV (130%) from measured ones, which is worse than guessing no change. SrRuO₃'s screening length on BaTiO₃ is 2.1 and 3.4 times two measured ones. An electrode twice as thick moved two stacks' changes by 0.05 eV (14 and 10%). Faces of nearly the same energy can have very different barriers, and the search can miss a lower one. Between HfO₂, Hf₀.₅Zr₀.₅O₂ and ZrO₂ on one electrode, beyond the usual shift between those films, 30% of the barriers differed by over 0.25 eV (14% of their mean), and the worst by 2.5 eV, which can reverse the change on switching. So such a difference may come from the face that was found, and not from the film or electrode.", "numerical_checks": "The relaxation took 35 DFT points, and left a largest force of 0.028 eV/Å. A single point with spin ended with moments of up to 1.40 µB, on Ru, and an energy 1.567 eV a cell lower. A finer k-mesh moves PBEsol's barriers by up to 0.009 eV (0.2% of its gap), and the voltage across the film from 0.069 to 0.068 V (by 1%). Spin moves r²SCAN+rVV10's barriers by up to 0.109 eV (2.5% of its gap), and the voltage across the film from 0.061 to 0.059 V (by 4%).", "doubts": ["Some of these results are doubtful; see the notes after them."], "the_film's_bulk": {"lattice": "stress-free", "atoms_in_its_cell": 12, "that_cell's_r²SCAN+rVV10_edges_A": [5.269, 5.059, 5.081], "angles_deg": [90.0, 90.0, 90.0], "gaps_eV": {"r²SCAN+rVV10": 4.39, "PBEsol": 3.83, "LDA": 3.79, "RPBE": 3.93, "TASK": 5.1, "HSE06": 5.53}, "the_polar_phase's_r²SCAN+rVV10_polarisation_across_the_film_uC_per_cm2": 54.3, "its_PBEsol_optical_permittivity": 5.43}, "the_electrodes": {"crystal": "rutile RuO₂", "face": "O-ended RuO₂(100)", "r²SCAN+rVV10_bulk_a_b_c_A": [4.474, 4.474, 3.113], "principal_strains_to_fit_the_film_percent": [-0.8, -3.5], "atomic_planes": 15, "atoms_in_its_first_plane": {"O": 6}}, "polarised_upwards": {"outcome": "Its middle turned into the tetragonal phase.", "between_the_outermost_cation_planes_A": 17.71, "barriers_at_the_bottom_and_top_eV": {"HSE06's edges on r²SCAN+rVV10's line-up": {"for_electrons": [3.16, 3.22], "for_holes": [2.6, 2.54]}, "r²SCAN+rVV10": {"for_electrons": [2.75, 2.81], "for_holes": [1.88, 1.82]}, "PBEsol": {"for_electrons": [2.31, 2.38], "for_holes": [1.74, 1.68]}, "LDA": {"for_electrons": [2.27, 2.34], "for_holes": [1.75, 1.68]}, "RPBE": {"for_electrons": [2.42, 2.48], "for_holes": [1.74, 1.68]}, "TASK": {"for_electrons": [3.22, 3.28], "for_holes": [2.11, 2.05]}, "PBEsol_on_a_finer_k-mesh": {"for_electrons": [2.32, 2.39], "for_holes": [1.74, 1.67]}, "r²SCAN+rVV10_with_spin": {"for_electrons": [2.64, 2.7], "for_holes": [1.98, 1.93]}}, "upward_field_in_the_film_MV_per_cm": {"r²SCAN+rVV10": 0.3, "PBEsol": 0.4, "LDA": 0.4, "RPBE": 0.4, "TASK": 0.3}, "r²SCAN+rVV10_in_the_middle": {"upward_polarisation_of_its_structure_at_no_field_uC_per_cm2": 2.8, "upward_displacement_field_uC_per_cm2": 2.9, "strain_across_the_film_percent": -0.1}, "r²SCAN+rVV10_cation_planes_from_the_bottom": {"height_A": [0.0, 2.47, 5.04, 7.57, 10.11, 12.65, 15.23, 17.71], "cations'_offset_above_their_layer's_anions_A": [null, -0.01, 0.01, 0.01, 0.01, 0.01, 0.05, null], "that_offset_in_the_bulk_A": [0.29, 0.29, 0.29, 0.29, 0.29, 0.29, 0.29, 0.29], "states_at_the_Fermi_level_per_eV_and_cation": [0.036, 0.0019, 0.00017, 1.9e-05, 2.2e-05, 0.00021, 0.0026, 0.047], "nearest_phase_of_each_pair_of_neighbouring_layers": ["tetragonal", "tetragonal", "tetragonal", "tetragonal", "tetragonal", "tetragonal", "tetragonal"], "cations'_mean_Bader_charge_e": [2.66, 2.68, 2.68, 2.68, 2.68, 2.68, 2.68, 2.65]}, "r²SCAN+rVV10_interfaces": {"bottom": {"outermost_cations_to_the_electrode's_first_plane_A": 1.68, "that_plane's_buckling_A": 0.37, "outermost_non-metals'_heights_beyond_those_cations_A": {"O": [1.01, 1.03, 1.06, 1.1, 1.11, 1.12]}, "contacts_from_the_film_to_the_electrode": [{"pair": "O–Ru", "per_nm2": 7.5, "shortest_and_mean_A": [1.93, 1.98]}, {"pair": "Zr–O", "per_nm2": 8.8, "shortest_and_mean_A": [2.08, 2.19]}, {"pair": "Zr–Ru", "per_nm2": 15.0, "shortest_and_mean_A": [2.88, 3.34]}], "the_film_is_reconstructed_here": "Its atoms under the outermost cations lie up to 1.0 Å from the bulk's sites.", "Bader_charge_of_the_electrode's_nearer_half_e_per_nm2": -1.24, "outermost_non-metals'_mean_Bader_charges_e": {"O": -1.13}, "search": "PET-MAD relaxed 192 structures, and DFT tried 4. In J/m² over the chosen one they had 0.00, 0.00, 0.00, 0.01 in r²SCAN+rVV10, roughly, and 0.00, 0.00, 0.00, 0.04 on PET-MAD."}, "top": {"outermost_cations_to_the_electrode's_first_plane_A": 1.61, "that_plane's_buckling_A": 0.44, "outermost_non-metals'_heights_beyond_those_cations_A": {"O": [0.91, 0.97, 1.01, 1.07, 1.13, 1.33]}, "contacts_from_the_film_to_the_electrode": [{"pair": "O–Ru", "per_nm2": 7.5, "shortest_and_mean_A": [1.83, 1.97]}, {"pair": "Zr–O", "per_nm2": 11.3, "shortest_and_mean_A": [2.07, 2.25]}, {"pair": "Zr–Ru", "per_nm2": 13.8, "shortest_and_mean_A": [2.71, 3.27]}], "the_film_is_reconstructed_here": "Its atoms under the outermost cations lie up to 0.9 Å from the bulk's sites.", "Bader_charge_of_the_electrode's_nearer_half_e_per_nm2": -1.52, "outermost_non-metals'_mean_Bader_charges_e": {"O": -1.12}, "search": "PET-MAD relaxed 192 structures, and DFT tried 4. In J/m² over the chosen one they had 0.00, 0.05, 0.06, 0.26 in r²SCAN+rVV10, roughly, and 0.00, 0.05, 0.05, 0.26 on PET-MAD."}}, "r²SCAN+rVV10_structure": {"formula": "O156Zr48Ru30", "cell_A": [[5.269, 0.0, 0.0], [0.0, 15.177, 0.0], [2.066, 3.759, 32.155]], "only_these_atoms_are_printed": "those from 0.7 Å inside the outermost cations' planes to 3.7 Å outside", "atoms_x_y_z_A": "O 2.66 5.05 -3.63; O 0.87 7.38 -3.51; O 4.10 2.51 -3.50; O 0.62 15.10 -3.41; O 4.33 9.95 -3.41; O 2.46 12.51 -3.39; Ru 1.02 5.54 -2.76; Ru 2.48 3.37 -2.67; Ru 4.27 0.76 -2.62; Ru 4.58 8.14 -2.62; Ru 2.71 10.70 -2.59; Ru 0.84 13.32 -2.58; O 4.71 6.29 -1.84; O 2.59 1.62 -1.76; O 0.81 3.85 -1.73; O 3.01 8.89 -1.64; O 4.52 14.18 -1.62; O 1.22 11.56 -1.46; O 0.45 8.70 -1.12; O 3.55 4.06 -1.11; O 3.82 11.42 -1.10; O 1.81 6.08 -1.06; O 1.79 14.14 -1.03; O 4.99 1.54 -1.01; Zr 0.01 5.11 -0.10; Zr 2.37 7.69 -0.06; Zr 5.20 10.33 -0.04; Zr 0.25 15.07 0.05; Zr 2.65 12.64 0.07; Zr 3.06 2.52 0.08; Zr 5.26 12.78 17.53; Zr 2.33 10.33 17.59; Zr 0.02 2.32 17.68; Zr 2.66 15.12 17.71; Zr 2.59 5.19 17.76; Zr 0.21 7.75 17.96; O 0.55 11.14 18.61; O 3.96 6.37 18.68; O 3.76 13.71 18.72; O 1.71 1.35 18.78; O 1.90 8.70 18.84; O 0.04 3.75 19.04; O 4.34 1.06 19.12; O 1.05 13.75 19.18; O 1.18 6.19 19.31; O 2.72 3.76 19.36; O 2.95 11.16 19.40; O 4.57 8.70 19.55; Ru 4.74 14.54 20.23; Ru 1.30 11.99 20.26; Ru 2.90 1.94 20.26; Ru 1.15 4.43 20.33; Ru 2.97 9.42 20.38; Ru 4.74 6.91 20.43; O 4.96 12.78 21.06; O 3.12 0.14 21.06; O 1.39 10.24 21.16; O 1.35 2.68 21.19; O 3.13 7.65 21.22; O 4.83 5.16 21.23"}}, "notes_on_the_results": {"doubts": ["In this stack, the film didn't keep its starting state throughout. Its middle turned into the tetragonal phase.", "In this stack, spin moves r²SCAN+rVV10's barriers by up to 0.109 eV (2.5% of its gap), and the voltage across the film from 0.061 to 0.059 V (by 4%)."]}, "run_times": ["r²SCAN+rVV10 relaxation of the film's bulk crystal in VASP (12 atoms): 608 s on 32 vCPUs (AMD EPYC).", "r²SCAN+rVV10, PBEsol, LDA, RPBE, TASK band edges of the film's bulk crystal in VASP (12 atoms): 92 s on 32 vCPUs (AMD EPYC).", "HSE06 band edges of the film's bulk crystal in VASP (12 atoms): 2,387 s on 32 vCPUs (AMD EPYC).", "r²SCAN+rVV10 Berry phases and PBEsol optical permittivity of the film's bulk crystal in VASP (12 atoms): 736 s on 32 vCPUs (AMD EPYC).", "r²SCAN+rVV10 relaxation of an electrode's bulk crystal in VASP (6 atoms): 665 s on 16 vCPUs (AMD EPYC).", "search for an interface's structure with the learned potential PET-MAD, 2 runs (162 atoms): 970 to 1,136 s each on 32 vCPUs (AMD EPYC, Intel Xeon).", "first relaxation of a capacitor with the learned potential PET-MAD, 8 runs (198 to 234 atoms): 18 to 22 s each on 8 vCPUs (AMD EPYC).", "r²SCAN+rVV10 relaxation of a capacitor in VASP, with steps from PET-MAD, 11 runs (198 to 234 atoms): 1,882 to 9,900 s each on 32 vCPUs (AMD EPYC, Intel Xeon).", "r²SCAN+rVV10 single point of a capacitor in VASP, with Bader charges by critic2 (234 atoms): 2,902 s on 32 vCPUs (AMD EPYC).", "PBEsol, LDA, RPBE single points of a capacitor in VASP (234 atoms): 3,019 s on 32 vCPUs (AMD EPYC).", "PBEsol single point of a capacitor in VASP (234 atoms): 2,661 s on 32 vCPUs (AMD EPYC).", "r²SCAN+rVV10 single point of a capacitor with spin in VASP (234 atoms): 4,303 s on 32 vCPUs (Intel Xeon).", "TASK single point of a capacitor in VASP (234 atoms): 2,090 s on 32 vCPUs (Intel Xeon).", "r²SCAN+rVV10 band edges and Berry phase of a crystal that repeats the film's middle in VASP (12 atoms): 183 s on 32 vCPUs (AMD EPYC)."]}